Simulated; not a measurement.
{"formula": "Ba3Ti2VO9", "space_group": "C2/m", "property": "orbital make-up of the electronic states", "method": {"name": "r²SCAN+U (U = 1.4 eV on Ti and 1 eV on V), with Löwdin's projections of the states", "program": "our DFT code", "known_error": "In our tests on eleven compounds of Cr to Ni, VASP's U, which acts on other orbitals than our DFT code's, gave the d states 1 to 9 points more of the valence edge, in one made the lowest empty state another band's, and moved the d states' centre up by up to 0.4 eV and the anion's p down by up to 0.6 in the five where those were compared, while another choice of orbitals often changes a share by 10 to 60% of itself."}, "notes": ["Our DFT code projects the states on free atoms' orbitals, made orthogonal by Löwdin's method, and our own script averages over energy, so counts and shares are approximate.", "A shell's centre is the mean energy of the middle 80% of its filled states, over all its element's atoms, and its marks are the means around their 10% and 90% points. Its count includes its share of the bonds, so a formally empty shell has one too.", "What a shell has below the lowest energy that is counted, as in the 2s bands of N, O and F, is left out, so its count can be short.", "Energies are from the valence-band top, and states are counted down to −12 eV, or −17 for Ba 5p. A shell may have gaps between its marks, so its centre is a mean and needn't be a level. Weight in a distant band can pull a mark far out, and the centre too.", "The U lowers the filled states of the shell that it acts on and raises the empty ones, so these figures depend on its size.", "The shares of the highest filled and the lowest empty state are means over any states that are degenerate with them. Those within 0.3 eV can differ, since a flatter band nearby can outweigh that state.", "The rest of the states lies in shells that aren't named, such as most elements' outer s, or in no orbital, as between the atoms. Most metals' empty p shells aren't projected on, so their neighbours' counts and shares take in part of that weight.", "The empty d shell of Ba is projected on for the shares, and not for the counts.", "The d shell of Ba is wide enough to take in part of the neighbours' states, so its weight in the filled states can be too high.", "These states are calculated without spin–orbit coupling, which would split Ba 5p.", "The remaining notes are on the crystal's structure and ground state.", "r²SCAN+U can choose the wrong magnetic order, or give one to a crystal that really has none.", "A U can give moments to a compound with one d electron that really has none, as it does the metal SrVO₃, and VO₂, whose ions really pair.", "With a U, an order of the d orbitals can distort a crystal far more than it really does."], "caution": "The crystal's structure or ground state is in some doubt; see the notes after the results.", "values": {"filled_shells": {"Ba 5p": {"electrons_per_atom": 5.9, "centre_eV": -10.89, "lower_mark_eV": -11.3, "upper_mark_eV": -8.9}, "Ti 3d": {"electrons_per_atom": 2.0, "centre_eV": -3.81, "lower_mark_eV": -5.2, "upper_mark_eV": -2.2}, "V 3d": {"electrons_per_atom": 3.0, "centre_eV": -3.28, "lower_mark_eV": -5.1, "upper_mark_eV": -0.1}, "O 2p": {"electrons_per_atom": 5.1, "centre_eV": -2.94, "lower_mark_eV": -4.8, "upper_mark_eV": -1.4}}, "shares_within_0.3_eV_of_the_valence_band_top_percent": {"V 3d": 58, "O 2p": 34, "Ti 3d": 4, "Ba 5d": 2, "the rest": 2}, "shares_within_0.3_eV_of_the_conduction_band_bottom_percent": {"V 3d": 56, "Ti 3d": 29, "O 2p": 12, "Ba 5d": 2, "the rest": 1}, "shares_of_the_highest_filled_state_percent": {"V 3d": 54, "O 2p": 41, "Ti 3d": 2, "Ba 5d": 1, "the rest": 2}, "shares_of_the_lowest_empty_state_percent": {"V 3d": 54, "Ti 3d": 34, "O 2p": 9, "Ba 5d": 3, "the rest": 1}}, "structure": {"cell": {"a": 9.744, "b": 5.663, "c": 6.913, "beta": 90.57}, "sites": [["Ba", "2a", 0, 0, 0], ["Ba", "4i", 0.3329, 0, 0.3345], ["Ti", "4i", 0.3378, 0, 0.8335], ["V", "2c", 0, 0, 0.5], ["O", "2b", 0, 0.5, 0], ["O", "4e", 0.25, 0.25, 0], ["O", "4i", 0.1544, 0, 0.6586], ["O", "8j", 0.0875, 0.2549, 0.3312]], "relaxed_in": "r²SCAN+U (U = 1.4 eV on Ti and 1 eV on V)", "starting_structure": "a calculated one from the Alexandria database"}, "ground_state": {"method": "r²SCAN+U", "program": "our DFT code", "energy_above_hull_meV_per_atom": 29, "magnetic_order": "antiferromagnetic"}, "notes_on_the_results": {"notes": ["The highest energy at which Ba 5p holds most of the states is −10.52 eV, and the next band begins 4.85 eV above that.", "The remaining notes are on the crystal's structure and ground state.", "The crystal's relaxation began in space group P-3m1 with 15 atoms in the primitive cell, and didn't keep that symmetry.", "The lowest calculated mixture of competing phases rests on the fitted energy of V, with which that metal's compounds are usually off by 0.1 eV for each of its atoms, and seldom by over 0.3. Alloys and other metal-rich compounds of V are left out in r²SCAN+U, and one of them might lower the mixture.", "The electrons with a U may settle in several states, and this is the lowest that a search found in this cell."]}, "run_times": {"this_property": ["Our DFT code, r²SCAN+U single point with density of states, 2 runs (30 atoms, 60 k-points, 539-point k-mesh for the density of states, spin-polarised): 4.8 to 5.8 min each on 16 vCPUs (AMD EPYC).", "Of these, the runs added for the analysis of the shells (methods run: r²SCAN+U) used 93 vCPU-minutes.", "Of these, the runs added for the analysis of the band edges (methods run: r²SCAN+U) used 77 vCPU-minutes.", "A calculation may also rest on runs that weren't added for it."]}}